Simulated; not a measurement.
{"formula": "TbFeO3", "space_group": "Pnma", "property": "orbital make-up of the electronic states", "method": {"name": "r²SCAN+U (U = 2.5 eV on Fe), with Löwdin's projections of the states", "program": "our DFT code", "known_error": "In our tests on eleven compounds of Cr to Ni, VASP's U, which acts on other orbitals than our DFT code's, gave the d states 1 to 9 points more of the valence edge, in one made the lowest empty state another band's, and moved the d states' centre up by up to 0.4 eV and the anion's p down by up to 0.6 in the five where those were compared, while another choice of orbitals often changes a share by 10 to 60% of itself."}, "notes": ["Our DFT code projects the states on free atoms' orbitals, made orthogonal by Löwdin's method, and our own script averages over energy, so counts and shares are approximate.", "A shell's centre is the mean energy of the middle 80% of its filled states, over all its element's atoms, and its marks are the means around their 10% and 90% points. Its count includes its share of the bonds, so a formally empty shell has one too.", "What a shell has below the lowest energy that is counted, as in the 2s bands of N, O and F, is left out, so its count can be short.", "Energies are from the valence-band top, and states are counted down to −12 eV. A shell may have gaps between its marks, so its centre is a mean and needn't be a level. Weight in a distant band can pull a mark far out, and the centre too.", "The U lowers the filled states of the shell that it acts on and raises the empty ones, so these figures depend on its size.", "The shares of the highest filled and the lowest empty state are means over any states that are degenerate with them. Those within 0.3 eV can differ, since a flatter band nearby can outweigh that state.", "The rest of the states lies in shells that aren't named, such as most elements' outer s, or in no orbital, as between the atoms. Most metals' empty p shells aren't projected on, so their neighbours' counts and shares take in part of that weight.", "The d shell of Tb is wide enough to take in part of the neighbours' states, so its weight in the filled states can be too high.", "The remaining notes are on the crystal's structure and ground state.", "Tb is calculated as trivalent, with its 4f electrons held in the core, so their moment and levels are left out. Its PAW file is pslibrary's, regenerated with an added f projector that was set by agreement with VASP.", "Tb's filled 4f level can really lie above the anions' bands, and narrow the gap greatly.", "In our tests on oxides, the gap in r²SCAN with a U missed measured ones by 0.5 eV on average, and was about as often too wide as too narrow.", "r²SCAN+U can choose the wrong magnetic order, or give one to a crystal that really has none."], "caution": "The crystal's structure or ground state is in some doubt; see the notes after the results.", "values": {"filled_shells": {"Tb 5d": {"electrons_per_atom": 1.2, "centre_eV": -3.11, "lower_mark_eV": -5.4, "upper_mark_eV": -1.4}, "Fe 3d": {"electrons_per_atom": 5.7, "centre_eV": -5.45, "lower_mark_eV": -6.5, "upper_mark_eV": -1.5}, "O 2p": {"electrons_per_atom": 5.0, "centre_eV": -2.5, "lower_mark_eV": -5.1, "upper_mark_eV": -0.8}}, "shares_within_0.3_eV_of_the_valence_band_top_percent": {"O 2p": 75, "Fe 3d": 19, "Tb 5d": 2, "the rest": 4}, "shares_within_0.3_eV_of_the_conduction_band_bottom_percent": {"Fe 3d": 88, "O 2p": 8, "Tb 5d": 3, "the rest": 1}, "shares_of_the_highest_filled_state_percent": {"O 2p": 77, "Fe 3d": 18, "Tb 5d": 2, "the rest": 4}, "shares_of_the_lowest_empty_state_percent": {"Fe 3d": 85, "Tb 5d": 7, "O 2p": 6, "the rest": 2}}, "structure": {"cell": {"a": 5.61, "b": 7.638, "c": 5.297}, "sites": [["Tb", "4c", 0.0681, 0.25, 0.4812], ["Fe", "4a", 0, 0, 0], ["O", "4c", 0.462, 0.25, 0.6096], ["O", "8d", 0.1967, 0.5566, 0.6942]], "relaxed_in": "r²SCAN+U (U = 2.5 eV on Fe)", "starting_structure": "a measured one from the Crystallography Open Database"}, "ground_state": {"method": "r²SCAN+U", "program": "our DFT code", "energy_above_hull_meV_per_atom": 0, "magnetic_order_without_4f_moments": "antiferromagnetic"}, "notes_on_the_results": {"notes": ["The remaining notes are on the crystal's structure and ground state.", "Learned potentials relaxed some other structures of this formula and put them higher, and DFT didn't calculate them, so one may still be lower."]}, "run_times": {"this_property": ["Our DFT code, r²SCAN+U single point with density of states (20 atoms, 100 k-points, 880-point k-mesh for the density of states, spin-polarised): 75 s on 16 vCPUs (AMD EPYC)."]}}